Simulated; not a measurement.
{"formula": "Ba13Ca2", "space_group": "P-1", "property": "magnetic moments under pressure", "method": {"name": "r²SCAN, from cells of slightly less and more volume with the shape and atoms relaxed, at 0 K", "program": "dft", "known_error": "In our tests of r²SCAN on three strongly magnetic metals, the net moment's fall with pressure was within 12% of the measured one in two of them, but three times too small in YFe₂, and in 29 crystals whose d ln m/d ln V was 1 or more, another meta-GGA found no magnetic order in half, and typically differed by a factor of two in the rest."}, "caution": "The crystal's structure or ground state is in some doubt; see the notes after the results.", "values": {"log_moment_slope_with_log_volume": 0.41, "hydrostatic_bulk_modulus_GPa": 8.7}, "structure": {"cell": {"a": 8.235, "b": 11.15, "c": 11.314, "alpha": 67.25, "beta": 81.92, "gamma": 83.08}, "sites": [["Ba", "1a", 0, 0, 0], ["Ba", "2i", 0.1374, 0.7818, 0.4723], ["Ba", "2i", 0.1992, 0.1998, 0.2017], ["Ba", "2i", 0.2614, 0.5978, 0.9294], ["Ba", "2i", 0.3313, 1.0071, 0.6619], ["Ba", "2i", 0.3724, 0.411, 0.4041], ["Ba", "2i", 0.4743, 0.7959, 0.1328], ["Ca", "2i", 0.0654, 0.3916, 0.7479]], "relaxed_in": "r²SCAN", "starting_structure": "a calculated one from the Alexandria database"}, "ground_state": {"method": "r²SCAN", "program": "dft", "energy_above_hull_meV_per_atom": 0, "magnetic_order": "ferromagnetic", "kind_of_order_is_decided_in_this_method": false}, "notes_on_the_results": {"notes": ["With 2% less and more volume (steps of 0.02 in ln V), and the shape and atoms relaxed, in the same magnetic order, the pressure changes by +0.18 and −0.17 GPa, which is a bulk modulus of 8.7 GPa. Each 1% of volume changes a by 0.34%, b by 0.36% and c by 0.31%, and the angles too.", "The integral of the spin density's size, which is 0.61 μB per atom, changes by −0.87% when squeezed and by +0.77% when stretched, so d ln m/d ln V is 0.41. The net moment changes by −0.019 and +0.008 μB per formula unit.", "The remaining notes are on the crystal's structure and ground state.", "The magnetic order is undecided, since no order with opposed spins was tried. DFT often gives a metal weak moments that the real one lacks, so this one's may not be real."]}, "run_times": {"this_property": ["r²SCAN relaxation in a fixed cell, 11 runs (15 atoms, 96 k-points, spin-polarised): from 4.8 min (2 steps) to 8.0 min (3 steps) on 16 vCPUs (AMD EPYC), summing to 66 min."]}}